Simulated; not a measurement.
{"formula": "Sr5Ti2N6", "space_group": "C2/c", "property": "point defect", "of": {"defect": "Co on Ti's site"}, "method": {"name": "r²SCAN supercell at one k-point, searched from several starting structures in PBEsol, corrected for its size, and set against HSE06's band edges", "program": "VASP 6.6.1, with our DFT code for the band edges and the permittivity, and pydefect 0.10.1 for the correction", "known_error": "Twenty-nine levels of Ti to Cu, nearly all in tetrahedral semiconductors, were 0.2 eV from measured ones on average, but both in gaps of over 3.5 eV were 0.8 too high; formation energies were 0.5 eV off for Schottky and Frenkel pairs, nearly all in halides, and a like calculation of neutral oxygen vacancies was 0.8 eV off."}, "notes": ["Charges from +3 to −3 were calculated, in a supercell of 78 atoms whose images lie 10.6 Å apart. There, at one mean-value k-point, away from Γ, VASP relaxed 41 defect structures with PBEsol, and then, with r²SCAN, the best at each charge that the defect held. A relaxation stops, often at its first step in the second functional, once it is predicted to gain under 4 meV more in the first or 8 meV in the second, and that gain is counted. One that runs out of steps may have up to 50 meV left. The size correction (after Kumagai and Oba) uses a static permittivity of 15.0 to 19.2 by axis.", "The remaining notes are on the crystal's structure and ground state.", "The gap in r²SCAN is typically 20 to 30% too narrow, by our tests."], "caution": "Some of these results are doubtful; see the notes after them.", "structure": {"cell": {"a": 10.581, "b": 6.826, "c": 13.593, "beta": 101.83}, "sites": [["Sr", "4e", 0, 0.1426, 0.25], ["Sr", "8f", 0.0402, 0.2371, 0.0012], ["Sr", "8f", 0.1559, 0.3812, 0.7213], ["Ti", "8f", 0.224, 0.3905, 0.4285], ["N", "8f", 0.0555, 0.4847, 0.3761], ["N", "8f", 0.1479, 0.0261, 0.6444], ["N", "8f", 0.2121, 0.1044, 0.4266]], "relaxed_in": "r²SCAN", "starting_structure": "a calculated one from the Materials Project"}, "values": {"host_band_gap_eV": 2.59, "stable_charges": [2, 1, 0, -1, -2], "further_charges_may_be_stable": true, "transition_levels": [{"charges": "+2/+1", "above_valence_band_eV": 0.46, "below_conduction_band_eV": 2.13}, {"charges": "+1/0", "above_valence_band_eV": 0.9, "below_conduction_band_eV": 1.69}, {"charges": "0/-1", "above_valence_band_eV": 1.55, "below_conduction_band_eV": 1.04}, {"charges": "-1/-2", "above_valence_band_eV": 2.21, "below_conduction_band_eV": 0.38}], "formation_energy_with_fermi_level_at_valence_band_top_eV": {"+3": 0.31, "+2": -0.3, "+1": 0.15, "0": 1.05, "-1": 2.6, "-2": 4.81, "-3": 8.04}, "formation_energy_with_fermi_level_in_mid_gap_eV": 1.05, "growth_for_these_energies": {"favours_the_defect": "most", "chemical_potentials_from_elements_at_0_K_eV": {"Co": -0.19, "Ti": -3.77}, "in_equilibrium_with": ["the phases into which the crystal would decompose, in its place", "N₂ gas at 1000 K and 1 bar", "solid Sr₄TiN₄ from the Materials Project", "solid SrTiN₂ from the Materials Project", "solid Sr₃Co₂N₃ from our own calculations"]}, "unpaired_electrons": {"+2": 1, "+1": null, "0": null, "-1": 4, "-2": 3}, "capture_of_a_carrier": {"charge_before": -1, "captures": "hole", "zero_phonon_line_eV": 1.55, "relaxation_energy_eV": 0.74, "mean_phonon_energy_meV": 46, "huang_rhys_factor": null, "classical_barrier_to_nonradiative_capture_eV": 0.22, "emission_peak_if_radiative_eV": 0.81, "emission_width_at_300_K_eV": 0.51}}, "ground_state": {"method": "r²SCAN", "program": "our DFT code", "energy_above_hull_meV_per_atom": 35, "magnetic_order": "none"}, "notes_on_the_results": {"notes": ["Aligned by the mean electrostatic potential, HSE06's valence-band top lies 0.44 eV below r²SCAN's, and its conduction-band bottom 0.11 eV above r²SCAN's, whose gap is 2.04 eV with the supercell's settings. Unless it is said below, a deep level stays put while those edges move, so its depth changes by that edge's shift.", "At a charge of −1, with four unpaired electrons and 73% of the atoms' spin on one Co, it has 4 N at 1.85 to 2.14 Å, where Ti had 4 N at 1.89 to 1.96 Å. At a charge of −2, with three unpaired electrons and 80% of the atoms' spin on one Co, it has 3 N at 1.86 to 2.03 Å, where Ti had 4 N at 1.89 to 1.96 Å (of which 1 N is now 3.26 Å away), and lies 0.4 Å off the site, and one N atom has moved 1.0 Å away from the defect's site. At a charge of 0, with three unpaired electrons and 71% of the atoms' spin on one Co, it has 3 N at 1.76 Å, where Ti had 4 N at 1.89 to 1.96 Å (of which 1 N is now 3.30 Å away), and lies 0.4 Å off the site, and one N atom has moved 1.0 Å away from the defect's site. At a charge of +1, it has 4 N at 1.73 to 1.88 Å, where Ti had 4 N at 1.89 to 1.96 Å. At a charge of +2, with one unpaired electron and 54% of the atoms' spin on one Co, it has 4 N at 1.70 to 1.84 Å, where Ti had 4 N at 1.89 to 1.96 Å.", "At a charge of +3 it or the atoms near it can rearrange, but the best such structure that was found misses being stable by 0.61 eV where it comes nearest: it has 4 N at 1.76 to 1.91 Å, where Ti had 4 N at 1.89 to 1.96 Å, and lies 0.3 Å off the site, and one N atom has moved 2.0 Å off its site, and two N have formed a bond of 1.32 Å.", "These energies put the crystal 20 meV per atom above its competing phases of other formulas, which is within the functional's error, so it is taken as level with them, which narrows the chemical potentials' range or fixes them.", "At a charge of −1 the defect can capture a hole from the valence-band top, which frees 1.55 eV. The atoms then move, by 7.7 amu^½ Å in mass-weighted distance, and give 0.74 eV to phonons, so the emission peaks at 0.81 eV. Of that relaxation, 0.22 eV is the correction for the cell's size, mostly for the ions' polarisation beyond it. The motion and its forces are only those within the cell. By the forces that set off that motion, the phonons' mean energy is 46 meV, and so the Huang–Rhys factor is 16. That makes the band 0.43 eV wide at half its height in the cold, and 0.51 eV at 300 K. The two states' parabolas cross 0.22 eV up, which is the classical barrier to capture without light. Any error in HSE06's gap passes into these energies. Stiff modes rule the phonons' mean energy, and far softer ones the atoms' motion, so that Huang–Rhys factor can't be trusted. This isn't the light of a transition within Co's own d or f shells, which wasn't calculated. In our tests in GaN, this method's emission peaks were 0.15 to 0.9 eV too low.", "Where Co has a partly filled d or f shell, its levels are less sure, since r²SCAN misplaces such a shell. The spin isn't settled, since with two unpaired electrons the charge of +1 lies only about 0.12 eV higher than with none; and with one unpaired electron the charge of 0 lies only about 0.01 eV higher than with three. At a charge of +3 a state with two unpaired electrons lay lowest in PBEsol, but had some of its charge in a band. So the one that was kept, with no unpaired electrons, may be an excited state, and that charge more stable than it seems.", "N₂ is taken as no richer than at 1000 K and 1 bar, and all else is at 0 K. With the Fermi level less than 0.15 eV above the valence-band top, or less than 0.19 eV below the conduction-band bottom, its energy is below zero, so it would form until it had pushed the Fermi level back.", "Only the nearest neighbours are listed, so longer bonds may be left out. HSE06 often makes so wide a gap too narrow, by a few tenths of an eV or, in the widest, by over 2 eV, so levels may lie further from one edge or both than is given, and one just inside the true gap may be missed. The edges' error also passes into the formation energies of charged states, and of those with a shallow or localised carrier.", "The remaining notes are on the crystal's structure and ground state.", "The crystal lies 35 meV per atom above another structure of this formula, one built by analogy with a form of Ba₅Ti₂N₆, in space group P-1."]}, "run_times": {"this_property": ["Our DFT code, r²SCAN single point (26 atoms, 24 k-points): 22 s on 4 vCPUs (Intel Xeon).", "Our DFT code, HSE06 single point with band energies (26 atoms, 30 k-points, bands at 1 k-point): 3.3 min on 32 vCPUs (Intel Xeon).", "Our DFT code, r²SCAN single point with band energies (26 atoms, 42 k-points, bands at 4 k-points): 16 s on 16 vCPUs (Intel Xeon).", "Our DFT code, r²SCAN DFPT Γ-point phonons, permittivity and Born charges with their ground state (26 atoms, 32 k-points, further k-points of its own for the field's response): 3.8 min on 16 vCPUs (Intel Xeon).", "pydefect, finite-size charge corrections, 48 runs: 1 to 4 s each on 4 vCPUs, summing to 1.9 min.", "Its runs, timed or not, include those on the perfect crystal, and any on an element, but not those behind its hull of competing phases."]}}